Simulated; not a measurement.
{"series": "Capture at the (+2/+1) level of C_Si in α-quartz SiO₂, alone and with a neighbouring defect", "what_changes": "the neighbour", "about": "These values are gathered from the members' own records, and the series may have further members that aren't given here. A pair of members is compared in the methods that have both. The methods disagree on it if two put it in opposite orders, each by more than any stated margin, and it's otherwise too close to tell if one is within that margin. Signs are counted likewise. A percentage is null where the mean size is within the margin. Agreement between methods doesn't show that they're right.", "quantities": [{"quantity": "the level above the valence band, in eV", "methods_and_checks": ["DFT, in supercells of 120 to 224 sites, with the screened hybrid HSE06, r²SCAN with 1/ε∞ of exact exchange (DD-r²SCAN), the middle-range hybrid HISS and plain r²SCAN. Each has its own band edges and its own curves, along the line between the two charges' minima. A small v is a vacancy. HSE06's levels passed their lab check, missing 55 measured ones, mostly in Si, Ge and GaN, by 0.13 eV on average (10% of the gap), while HISS's and r²SCAN's failed it. HSE06's differences within a host missed by 0.14 eV, nearly their own mean size, its only three in oxides were about 0.4 eV too shallow, and no gate oxide or silicon nitride was checked."], "members": [{"member": "C_O–C_Si", "note": "Its own record has further notes. In C_O–C_Si(+2), C has left its site.", "HSE06": 1.81, "DD-r²SCAN": 3.27, "HISS": 2.37, "r²SCAN": 0.92}, {"member": "C_Si–O_i", "note": "Its own record has further notes. It's outside the gap in r²SCAN. The search for starts, in HSE06 or r²SCAN, met a state well under its own lowest C_Si–O_i(+2), at this charge or another, in which the host had rearranged further or another defect had formed. That state wasn't taken as a start.", "HSE06": 0.65, "DD-r²SCAN": 2.21, "HISS": 1.16}, {"member": "C_Si–Mg_Si", "note": "Its own record has further notes. In C_Si–Mg_Si(+2), Mg has left its site. In C_Si–Mg_Si(+1), Mg has left its site. It's outside the gap in r²SCAN. The search for starts, in HSE06 or r²SCAN, met a state well under its own lowest C_Si–Mg_Si(+2), at this charge or another, in which the host had rearranged further or another defect had formed. That state wasn't taken as a start. The search for starts, in HSE06 or r²SCAN, met a state well under its own lowest C_Si–Mg_Si(+1), at this charge or another, in which the host had rearranged further or another defect had formed. That state wasn't taken as a start.", "HSE06": 0.51, "DD-r²SCAN": 2.22, "HISS": 1.1, "r²SCAN": -0.25}]}, {"quantity": "the mean of the two charges' relaxation energies, in eV", "methods_and_checks": ["DFT, in supercells of 120 to 224 sites, with the screened hybrid HSE06, r²SCAN with 1/ε∞ of exact exchange (DD-r²SCAN), the middle-range hybrid HISS and plain r²SCAN. Each has its own band edges and its own curves, along the line between the two charges' minima. A small v is a vacancy. These missed their lab check: 20 in HSE06, mostly in GaN, were too large by 0.17 eV on average (53% of their mean), as an offset and not a factor, though changes within a host were good to 28%."], "members": [{"member": "C_O–C_Si", "note": "Its own record has further notes. In C_O–C_Si(+2), C has left its site.", "HSE06": 1.57, "DD-r²SCAN": 1.68, "HISS": 1.65, "r²SCAN": 1.45}, {"member": "C_Si–O_i", "note": "Its own record has further notes. HSE06's and r²SCAN's rest on an extended curve.", "HSE06": 1.71, "DD-r²SCAN": 1.92, "HISS": 1.87, "r²SCAN": 1.37}, {"member": "C_Si–Mg_Si", "note": "Its own record has further notes. In C_Si–Mg_Si(+2), Mg has left its site. In C_Si–Mg_Si(+1), Mg has left its site. r²SCAN's rests on an extended curve.", "HSE06": 1.28, "DD-r²SCAN": 1.76, "HISS": 1.59, "r²SCAN": 0.95}], "agreement": {"margin": 0.03, "all methods": {"on_each_member's_sign": {"agree": 3, "disagree": 0}, "on_each_pair's_order": {"agree": 1, "disagree": 2}}, "DD-r²SCAN against HSE06": {"on_each_member's_sign": {"agree": 3, "disagree": 0}, "on_each_pair's_order": {"agree": 2, "disagree": 1}, "mean_difference": 0.267, "mean_absolute_difference_as_percent_of_the_mean_size": 17.5, "mean_absolute_difference_in_changes_between_members_as_percent_of_their_mean_size": 86.0}, "HISS against HSE06": {"on_each_member's_sign": {"agree": 3, "disagree": 0}, "on_each_pair's_order": {"agree": 3, "disagree": 0}, "mean_difference": 0.183, "mean_absolute_difference_as_percent_of_the_mean_size": 12.1, "mean_absolute_difference_in_changes_between_members_as_percent_of_their_mean_size": 53.5}, "r²SCAN against HSE06": {"on_each_member's_sign": {"agree": 3, "disagree": 0}, "on_each_pair's_order": {"agree": 2, "disagree": 1}, "mean_difference": -0.263, "mean_absolute_difference_as_percent_of_the_mean_size": 17.3, "mean_absolute_difference_in_changes_between_members_as_percent_of_their_mean_size": 51.2}}}, {"quantity": "the classical barrier to capturing a hole, in eV, where the level is in the gap and the curves give one under 2.5", "methods_and_checks": ["DFT, in supercells of 120 to 224 sites, with the screened hybrid HSE06, r²SCAN with 1/ε∞ of exact exchange (DD-r²SCAN), the middle-range hybrid HISS and plain r²SCAN. Each has its own band edges and its own curves, along the line between the two charges' minima. A small v is a vacancy. These missed their lab check: half of 16 in HSE06 were 0.12 to 2.3 eV where the measured activation energy is under 0.09, so a high one doesn't show that the real capture is slow."], "members": [{"member": "C_O–C_Si", "note": "Its own record has further notes. In C_O–C_Si(+2), C has left its site.", "HSE06": 0.01, "r²SCAN": 0.05}, {"member": "C_Si–O_i", "note": "Its own record has further notes.", "DD-r²SCAN": 0.04, "HISS": 0.05}, {"member": "C_Si–Mg_Si", "note": "Its own record has further notes. In C_Si–Mg_Si(+2), Mg has left its site. In C_Si–Mg_Si(+1), Mg has left its site. HISS's rests on an extended curve.", "HISS": 0.04}]}]}